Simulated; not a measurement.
{"material": "I4₁md NbAs(001) on P6₃/mmc Os(0001)", "family": "joints between two conductors", "design": {"substrate": "Os", "film": "NbAs", "fit": 1}, "method": "One abrupt interface between two stoichiometric slabs in vacuum, at 0 K, with the film strained to the substrate. Indices are on the axes of each space group's standard setting. Each crystal was relaxed beforehand in r²SCAN+rVV10 in VASP. The learned potential PET-MAD ranked its faces and endings, and with D3 chose the arrangement, and but for magnetic metals and some other magnets set the film's thinning and inner displacements and each slab's far face, which DFT holds as they are. On earlier builds of our DFT code (PAW, 480 eV, dipole correction), r²SCAN+rVV10 first relaxed up to 6 Å on each side of the interface, and the same atoms of each slab alone, for up to three pairs of endings. The reported pair is the one that then had the highest work of separation less the cost of its two cuts, which is the potential's. The (001) of NbAs is cut with its metal outermost. Wherever its bare slab's outer plane isn't yet wholly of As, the method starts that slab again with its outer bilayer slid and turned over, so that each Nb lies over an atom of As in the next bilayer, and each As over one of Nb. The film is then joined to the substrate again. PET-MAD, with D3, tries 48 placings of the two relaxed slabs as rigid bodies, and r²SCAN+rVV10 relaxes the best. That cell ends 0.68 J/m² above the first, so the first is reported. In the reported joined cell, NbAs's outer plane is still wholly of Nb. The other bare slab is the search's own, and may not be its lowest.", "check_against_measurements": {"summary": "The works were compared with published values for 30 pairs. The 6 pairs of solid elements, whose values rest on estimated surface energies, were 0.27 J/m² off (root mean square), but the 24 of a metal on a carbide, nitride or boride, mostly measured as liquid drops and then raised by 28% (the median by which the solid metals' calculated surface energies exceed their liquids' measured surface tensions), were 1.3 J/m² too high on average, and their differences hardly beat predicting none (1.15 against 1.26 J/m²). The work functions of 41 faces, nearly all of elements, were 0.31 eV off, and 0.11 eV too low on average. Works between other compounds, and the distance, are unchecked. About a fifth of the library was added after this comparison: most of its magnets, ordered alloys and semimetals, every crystal of over 24 atoms, and those with Pr, Nd or a noble gas.", "properties": {"work of separation": {"bar": "missed, with an error in a change of 1.18 J/m², against a bar of 0.45 and 1.44 for predicting no change", "least_change_taken_as_resolved": "1.45 J/m²"}, "contact potential": {"bar": "missed, with an error in a change of 0.41 eV, against a bar of 0.30 and 0.82 for predicting no change", "least_change_taken_as_resolved": "0.45 eV"}}}, "warnings": ["Nothing tests how far the two crystals would react in time, or whether this interface could be grown. Other faces, endings or oxygen contents can give very different values."], "caution": "Some of these results are doubtful; see the notes after them.", "substrate": {"formula": "Os", "space_group": "P6_3/mmc", "lattice_lengths_A": [2.728, 2.728, 4.315], "face": "(0001)", "cells_in_the_ending": 1, "outer_planes_before_relaxing": "Os, Os at 2.2 Å", "bare_work_function_eV": 5.48}, "film": {"formula": "NbAs", "space_group": "I4_1md", "lattice_lengths_A": [3.454, 3.454, 11.718], "face": "(001)", "cells_in_the_ending": 1, "outer_planes_before_relaxing": "Nb, As at 1.0 Å, Nb at 2.9 Å", "on_the_relaxed_bare_face": "each element's outermost atom lies at a depth of 0.0 Å for As and 1.0 Å for Nb", "note": "The lattice lengths are the unstrained crystal's, and the bare levels the strained film's.", "bare_work_function_eV": 4.45}, "fit": "5 cells of NbAs(001) on 9 of Os(0001), with [1-10] along [1-100], in 58.0 Å² and 94 atoms; the film is strained by +0.6% and −3.2% in the plane and +1.6% along its normal", "values": {"work_of_separation_J_per_m2": 3.47, "shortest_distance_across_A": 2.63, "contact_potential_eV": -1.02}, "standard_errors": {}, "definitions": {"work_of_separation_J_per_m2": "The energy to part the interface into two relaxed slabs, with the film still strained.", "shortest_distance_across_A": "The shortest distance between an atom of the substrate and one of the film.", "contact_potential_eV": "The film's work function less the substrate's, on the bare faces that join."}, "search": ["the learned potential PET-MAD, with D3's dispersion, relaxed 32 placings, and has a work of separation of 5.56 J/m² for this one, against its own bare slabs", "Os ends, before relaxing and in one cell of its face, in Os, Os at 2.2 Å", "NbAs ends, before relaxing and in one cell of its face, in Nb, As at 1.0 Å, Nb at 2.9 Å"], "other_endings": [], "bonding": "shortest distance across 2.63 Å (Nb–Os, the film's atom first); contacts within 1.17 times their covalent radii and 0.7 Å of both atoms' shortest: Nb–Os 27.6 per nm² at 2.63–3.30 Å", "structure": {"cell_A": [[0.0, 4.726, 0.0], [-12.278, -2.363, 0.0], [0.0, 0.0, 36.0]], "symbols": "Os Os Os Os Os Os Os Os Os Os Os Os Os Os Os Os Os Os Os Os Os Os Os Os Os Os Os Os Os Os Os Os Os Os Os Os Os Os Os Os Os Os Os Os Os Os Os Os Os Os Os Os Os Os As Nb As Nb As Nb As Nb As Nb As Nb As Nb As Nb As Nb As Nb As Nb As Nb As Nb As Nb As Nb As Nb As Nb As Nb As Nb As Nb", "substrate_atoms": 54, "positions_from_the_learned_potential_A": [[-10.91, 1.58, 6.56], [-9.55, 0.79, 8.64], [-10.91, 1.58, 10.82], [-9.55, 0.79, 12.98], [-10.9, 1.58, 15.15], [-9.49, 0.77, 17.28], [-8.18, 1.58, 6.56], [-6.82, 0.79, 8.64], [-8.18, 1.58, 10.82], [-6.82, 0.79, 12.98], [-8.18, 1.57, 15.13], [-6.83, 0.79, 17.29], [-9.55, -0.79, 6.56], [-8.18, -1.57, 8.64], [-9.55, -0.79, 10.82], [-8.19, -1.57, 12.98], [-9.56, -0.79, 15.14], [-8.24, -1.59, 17.27], [-5.45, 1.58, 6.56], [-4.09, 0.79, 8.64], [-5.46, 1.58, 10.82], [-4.1, 0.79, 12.98], [-5.45, 1.59, 15.16], [-4.07, 0.79, 17.29], [-6.82, -0.79, 6.56], [-5.45, 3.15, 8.64], [-6.82, -0.79, 10.82], [-5.46, 3.15, 12.98], [-6.83, -0.79, 15.15], [-5.47, 3.18, 17.3], [-2.72, 1.58, 6.56], [-1.36, 0.79, 8.64], [-2.73, 1.58, 10.82], [-1.36, 0.79, 12.98], [-2.73, 1.56, 15.13], [-1.42, 0.78, 17.28], [-4.09, -0.79, 6.56], [-2.73, 3.15, 8.64], [-4.09, -0.79, 10.82], [-2.73, 3.15, 12.98], [-4.09, -0.79, 15.15], [-2.7, 3.14, 17.27], [-12.27, -0.79, 6.56], [-10.91, -1.57, 8.64], [-12.28, -0.79, 10.82], [-10.92, -1.57, 12.98], [-0.01, 1.59, 15.15], [-10.94, -1.56, 17.28], [-1.36, 3.94, 6.56], [-12.28, 0.79, 8.64], [-1.36, 3.94, 10.82], [-12.27, 0.79, 12.98], [-1.36, 3.94, 15.15], [-12.26, 0.8, 17.28], [-4.14, 0.74, 29.44], [-4.13, 3.1, 28.48], [-2.91, -0.45, 26.48], [-5.36, -0.45, 25.48], [-4.14, 3.1, 23.52], [-4.13, 0.73, 22.52], [-2.92, 1.98, 20.57], [-5.38, 1.82, 19.56], [-9.05, 0.74, 29.44], [-9.05, -1.62, 28.48], [-7.82, -0.45, 26.48], [-10.27, -0.45, 25.48], [-9.05, -1.62, 23.52], [-9.05, 0.74, 22.52], [-7.83, 1.96, 20.57], [-10.29, 1.91, 19.55], [-6.59, 3.1, 29.44], [-6.59, 0.74, 28.48], [-5.36, 1.92, 26.48], [-7.82, 1.92, 25.48], [-6.59, 0.73, 23.52], [-6.59, 3.09, 22.54], [-5.35, -0.52, 20.57], [-7.79, -0.39, 19.58], [-1.68, 3.1, 29.44], [-1.68, 0.74, 28.48], [-0.45, 1.92, 26.48], [-2.91, 1.92, 25.48], [-1.68, 0.74, 23.52], [-1.68, 3.11, 22.54], [-0.45, 4.25, 20.57], [-2.9, -0.36, 19.58], [-11.5, -1.62, 29.44], [-11.5, 0.74, 28.48], [-10.27, 1.92, 26.48], [-0.45, 4.28, 25.48], [-11.5, 0.73, 23.52], [-11.5, -1.63, 22.52], [-10.27, -0.45, 20.55], [-0.45, 1.88, 19.57]], "relaxed_positions_A": [[-10.91, 1.58, 6.56], [-9.55, 0.79, 8.64], [-10.91, 1.58, 10.82], [-9.55, 0.79, 13.01], [-10.91, 1.57, 15.15], [-9.48, 0.77, 17.27], [-8.18, 1.58, 6.56], [-6.82, 0.79, 8.64], [-8.18, 1.58, 10.82], [-6.81, 0.79, 13.01], [-8.18, 1.56, 15.13], [-6.82, 0.77, 17.27], [-9.55, -0.79, 6.56], [-8.18, -1.57, 8.64], [-9.55, -0.79, 10.82], [-8.18, -1.57, 13.01], [-9.55, -0.8, 15.14], [-8.24, -1.58, 17.26], [-5.45, 1.58, 6.56], [-4.09, 0.79, 8.64], [-5.46, 1.58, 10.82], [-4.1, 0.79, 13.02], [-5.45, 1.58, 15.16], [-4.07, 0.78, 17.28], [-6.82, -0.79, 6.56], [-5.45, 3.15, 8.64], [-6.82, -0.79, 10.82], [-5.45, 3.15, 13.02], [-6.82, -0.8, 15.15], [-5.47, 3.14, 17.3], [-2.72, 1.58, 6.56], [-1.36, 0.79, 8.64], [-2.73, 1.58, 10.82], [-1.36, 0.79, 13.01], [-2.73, 1.57, 15.13], [-1.41, 0.79, 17.26], [-4.09, -0.79, 6.56], [-2.73, 3.15, 8.64], [-4.09, -0.79, 10.82], [-2.73, 3.15, 13.02], [-4.09, -0.8, 15.15], [-2.68, 3.14, 17.28], [-12.27, -0.79, 6.56], [-10.91, -1.57, 8.64], [-12.28, -0.79, 10.82], [-10.92, -1.58, 13.01], [-0.0, 1.58, 15.15], [-10.94, -1.58, 17.27], [-1.36, 3.94, 6.56], [-12.28, 0.79, 8.64], [-1.36, 3.94, 10.82], [-12.28, 0.79, 13.01], [-1.36, 3.92, 15.14], [-12.25, 0.77, 17.27], [-4.14, 0.77, 29.55], [-4.13, 3.14, 28.58], [-2.91, -0.41, 26.58], [-5.36, -0.41, 25.58], [-4.13, 3.13, 23.61], [-4.13, 0.77, 22.61], [-2.92, 2.02, 20.62], [-5.37, 1.86, 19.6], [-9.05, 0.77, 29.55], [-9.05, -1.59, 28.58], [-7.82, -0.41, 26.58], [-10.27, -0.41, 25.58], [-9.05, -1.59, 23.6], [-9.05, 0.78, 22.6], [-7.82, 1.99, 20.62], [-10.27, 1.95, 19.57], [-6.59, 3.14, 29.55], [-6.59, 0.78, 28.58], [-5.36, 1.95, 26.58], [-7.82, 1.95, 25.58], [-6.59, 0.76, 23.61], [-6.58, 3.12, 22.62], [-5.35, -0.48, 20.63], [-7.79, -0.36, 19.59], [-1.68, 3.14, 29.55], [-1.68, 0.78, 28.58], [-0.45, 1.95, 26.58], [-2.91, 1.95, 25.58], [-1.67, 0.78, 23.6], [-1.68, 3.14, 22.61], [-0.45, 4.29, 20.61], [-2.92, -0.33, 19.6], [-11.5, -1.59, 29.55], [-11.5, 0.78, 28.58], [-10.27, 1.95, 26.58], [-0.45, 4.31, 25.58], [-11.5, 0.77, 23.6], [-11.5, -1.6, 22.6], [-10.27, -0.41, 20.59], [-0.47, 1.92, 19.58]], "largest_force_eV_per_A": 0.029}, "notes_on_the_results": {"warnings": ["Alone, the slab of NbAs has rearranged, moving an atom of Nb by 2.1 Å. Its bare levels are that slab's, and the work is measured against it.", "The new slab is one more start, and not a search of the face's reconstructions, and the second joined cell is one more placing. A lower joined cell would have a higher work, and could have another line-up and dipole. The comparison with measurements had each search's own bare slabs and joined cell, so it doesn't test a work that is found this way."]}, "run_times": ["structure search with the learned potential PET-MAD and D3 (94 atoms): 152 s on 16 vCPUs (Intel Xeon).", "r²SCAN+rVV10 relaxation of a slab in our DFT code, 3 runs (40 to 94 atoms): 72 to 174 s each on 16 vCPUs (AMD EPYC).", "r²SCAN+rVV10 single point of a slab in our DFT code, 3 runs (40 to 94 atoms): 49 to 312 s each on 16 vCPUs (AMD EPYC).", "r²SCAN+rVV10 single point of a slab in our DFT code, 2 runs (94 atoms): 182 to 249 s each on 32 vCPUs (AMD EPYC, Intel Xeon).", "r²SCAN+rVV10 single point of a slab in our DFT code (54 atoms): 74 s on 16 vCPUs (AMD EPYC).", "r²SCAN+rVV10 single point of a slab in our DFT code, 2 runs (40 atoms): 138 to 163 s each on 8 vCPUs (Intel Xeon).", "r²SCAN+rVV10 relaxation of a slab in our DFT code (40 atoms): 96 s on 8 vCPUs (AMD EPYC).", "search of a film's placings with the learned potential PET-MAD and D3 (94 atoms): 46 s on 16 vCPUs (Intel Xeon).", "r²SCAN+rVV10 relaxation of a slab in our DFT code (94 atoms): 1,027 s on 16 vCPUs (Intel Xeon)."]}